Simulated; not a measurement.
{"formula": "GaSnBr3", "space_group": "R3c", "property": "relaxed structure and formation energy", "method": {"name": "r²SCAN+rVV10", "program": "dft"}, "notes": ["A learned potential took the relaxation's first steps, and DFT finished it. No distortion of lower symmetry was looked for, except any that an order of spins or orbitals brings, so the crystal may be unstable against one.", "The values with spin–orbit coupling rest on a further run, with no atom moved. All the others leave it out.", "The hull is built from a list of measured and predicted phases of these elements, in the same method. Most of those were relaxed by a learned potential and then loosely by DFT, which in a few left the potential's cell as it was.", "The gap of a halide in r²SCAN+rVV10 is typically 25 to 35% too narrow, by our tests."], "caution": "Some of these results are doubtful; see the notes after them.", "values": {"formation_energy_eV_per_atom": -0.652, "energy_above_hull_meV_per_atom": 101, "cohesive_energy_eV_per_atom": 2.84, "band_gap_eV": 2.94, "gap_is_direct": false, "least_direct_gap_eV": 3.15, "density_g_per_cm3": 4.3, "volume_Å3_per_atom": 33.1, "magnetic_order": "none", "formation_energy_with_spin_orbit_eV_per_atom": -0.644, "band_gap_with_spin_orbit_eV": 2.87, "least_direct_gap_with_spin_orbit_eV": 2.94, "dimensions_of_bonding": 3, "is_polar": true, "nearest_neighbours_Å": {"Sn–Br": 2.78, "Ga–Br": 3.0}, "neighbours": {"Ga": "6 Br (3 at 3.00 and 3 at 3.26 Å)", "Sn": "6 Br (3 at 2.78 and 3 at 3.25 Å)", "Br": "2 Sn at 2.78 and 3.25 Å and 2 Ga at 3.00 and 3.26 Å"}, "shortest_distances_of_other_pairs_Å": {"Ga–Sn": 3.83}, "lowest_mixture_of_other_formulas": [{"formula": "GaBr2", "space_group": "C2/m", "share_of_atoms": 0.6, "formation_energy_eV_per_atom": -0.838, "structure_is_from": "Alexandria"}, {"formula": "SnBr2", "space_group": "Pnma", "share_of_atoms": 0.3, "formation_energy_eV_per_atom": -0.832, "structure_is_from": "the Materials Project"}, {"formula": "Sn", "share_of_atoms": 0.1}], "energy_above_that_mixture_meV_per_atom": 101}, "structure": {"cell": {"a": 8.362, "c": 16.401}, "sites": [["Ga", "6a", 0, 0, 0], ["Sn", "6a", 0, 0, 0.2332], ["Br", "18b", 0.0791, 0.4037, 0.2934]], "relaxed_in": "r²SCAN+rVV10", "before_relaxation": {"source": "a calculated one from the Alexandria database", "space_group": "R3c", "cell": {"a": 7.944, "c": 20.38}, "sites": [["Ga", "6a", 0, 0, 0], ["Sn", "6a", 0, 0, 0.1915], ["Br", "18b", 0.0594, 0.3719, 0.2725]]}}, "notes_on_the_results": {"notes": ["The crystal's relaxation moved far from the starting structure.", "Through its 6 Br, Ga shares a face with 1 Sn, edges with 3 Sn, and corners with 6 Ga (Ga–Br–Ga 125°) and 3 Sn. Through its 6 Br, Sn shares a face with 1 Ga, edges with 3 Ga, and corners with 3 Ga and 6 Sn (Sn–Br–Sn 134°).", "The formation energy is relative to α-Ga, grey Sn and solid Br₂.", "Learned potentials relaxed some other structures of this formula and put them higher, and DFT didn't calculate them, so one may still be lower.", "No moments survive from a start with parallel spins.", "The band gap is indirect, from Γ to a point near k = (0, 0.6, 0.57). The least direct gap lies at a point near k = (0, 0, 1.29). Here k is in the reciprocal axes of the conventional cell."], "on_the_method": {"known_error": "On compounds with a large volume per atom in our tests, it missed measured formation enthalpies by 0.06 eV per atom and volumes by 1.7% on average. Its competing phases and elements may have used any of our builds. Put on one zero, their energies agreed within 0.13 meV per atom in nine of ten, but about one magnetic run in fifty ended in another state."}}, "run_times": {"relaxation_and_ground_state": ["The learned potential PET-MAD, first guess at the structure, which DFT may not use (10 atoms): 11 s on 4 vCPUs (AMD EPYC).", "r²SCAN+rVV10 single point, 2 runs (10 atoms, 3×3×3 k-mesh): 8 s and 15 s (spin-polarised) on 4 vCPUs (Intel Xeon).", "r²SCAN+rVV10 relaxation, 2 runs (10 atoms): 30 s (32 k-points, 5 steps) and 32 s (3×3×3 k-mesh, 11 steps) on 4 vCPUs (Intel Xeon).", "r²SCAN+rVV10 relaxation (10 atoms, 5×5×5 k-mesh, 2 steps): 9 s on 16 vCPUs (Intel Xeon).", "r²SCAN+rVV10 single point with band energies (10 atoms, 32 k-points, bands at 43 k-points): 12 s on 16 vCPUs (Intel Xeon).", "r²SCAN+rVV10 single point with band energies (10 atoms, 32 k-points, bands at 27 k-points): 28 s on 4 vCPUs (Intel Xeon).", "r²SCAN+rVV10+SOC single point with band energies (10 atoms, 3×3×3 k-mesh, bands at 11 k-points): 5 s on 16 vCPUs (AMD EPYC).", "Together these used 15 vCPU-minutes."]}}